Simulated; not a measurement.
{"title": "Selective deposition: MoF₆ [molybdenum hexafluoride] on a layer of the inhibitor EtOH [ethanol] on bare Mo(110)", "layer": {"each_molecule_binds_by": "EtOH → C₂H₅O* + ½ H₂", "molecules_in_the_full_cell": 9, "molecules_per_nm2": 5.9, "note": "The layer is taken as given here, whether or not it would form and last at a process's temperature."}, "notation": "A star marks what is bound to the surface, and an inhibitor's group is written as its formula in square brackets.", "series": [{"series": "Selective deposition: MoF₆ [molybdenum hexafluoride] on a layer of EtOH [ethanol] on each surface", "what_changes": "the surface"}, {"series": "Selective deposition: each precursor on a layer of EtOH [ethanol] on bare Mo(110)", "what_changes": "the precursor"}, {"series": "Selective deposition: MoF₆ [molybdenum hexafluoride] on a layer of each inhibitor on bare Mo(110)", "what_changes": "the inhibitor"}], "method": {"slab": "The slab was cut from the bulk crystal, with 4 atomic layers. The lowest 2 are held at the bulk's places. Its pattern was then repeated in a wider cell. Learned potentials proposed the layer's packing. For this record DFT relaxed all but the 44 held atoms of the slab's 160 (Mo₈₈C₁₈H₄₅O₉), in a periodic cell of 12.96 by 13.34 Å at 117° (1.54 nm²) that is 27.5 Å high. Those atoms and that height are the full layer's.", "dft": "Plane-wave PAW DFT, with a cutoff of 570 eV (around which the plane waves fade out), a 2×2 mesh of k-points shifted from Γ by 0.5 and 0.5 of a step, Gaussian smearing of 0.2 eV and a dipole correction. Each gas is one molecule in a box, at the same cutoff. Structures were converged on r²SCAN+rVV10's own forces, to 0.05 eV/Å, or at worst 0.1, unless a doubt says otherwise, by our optimiser, in which a learned potential only chooses the next point. Each energy is then a single point with a search for lower electronic states, magnetic ones included. The values in optB88-vdW and rev-vdW-DF2 are such single points on r²SCAN+rVV10's structures, and not those methods' own minima or saddles.", "search": "The structures were proposed by the potential PET-MAD (PET-MAD-S 1.6, learned from r²SCAN without spin), with D3(BJ) added. For binding, the whole precursor was dropped on the layer from up to 32 starts, and the lowest were briefly annealed with the layer. A reaction's own start counts as bound too, unless the potential's way in to it has a hump that would hinder it. A lower start behind such a hump is noted, or listed as a reaction if it binds by over 1.8 eV. Each search's energies count from the lowest, in DFT, of a few forms of the layer alone, among them any lower one that it had itself made. These reactions were searched, unless a note says otherwise: the sort that is fastest on the clean face and up to two others, at the roomiest places that the layer leaves, and the likeliest of a few sorts of attack on the inhibitor. For each, the precursor was lowered into the layer from up to 32 starts, held with its bonds half made, and annealed. The lowest structures were climbed to saddles, or scanned along those bonds. Where the top was low, the precursor was also drawn back out by stages, to look for a higher point on its way in. DFT then converged the best path's top and its products, but didn't follow the path between them. A saddle has a negative curvature in DFT along the reacting bonds, and may have soft unstable motions besides. Where none was reached, the top is a structure that springs held, without the springs' energy, which can lie above or below the true saddle. Where the way in has a top too, the values are for the one whose free energy at 500 K is estimated to be higher, and each rate takes whichever is higher by its own method and temperature. A second learned potential also annealed some of the best structures, and its structure is used where DFT found that clearly lower. A lower pose or path, or another reaction altogether, may exist.", "warnings": "The optimiser's points go through the program's interface for dynamics, which can warn of a trajectory's energy whenever the search jumps to an unrelated structure. A real change of electronic state at a given structure shows against its single point, and is then listed as a doubt.", "states": "All of these are r²SCAN+rVV10's, unless a key names another method. An atom's number is its place in the cell, and a bonded neighbour is any atom within about 1.3 times the sum of the covalent radii, which at a saddle can be a mere contact. Energies count from the surface before the step, with any arriving gas far away. Atoms' moments are Hirshfeld's. The dipole is the whole cell's, and is positive where its positive end is on top. The room above a site is the mean distance to the inhibitors' nearest heavy atom from points 1.5, 3 and 4.5 Å above it, each counted up to 6 Å. Positions are those of the precursor and the atoms that hold it, with the vacuum along +z.", "rates": "Rates are by transition-state theory, from each named method's energies on r²SCAN+rVV10's structures, with a value for each temperature. The spread is the range of the methods' logarithms. rev-vdW-DF2 and optB88-vdW are close kin, so their agreement shows little. Gases are ideal, with their translation, rigid rotation, symmetry number and spin. Vibrations from the clean face are r²SCAN+rVV10's harmonic ones for the same sort of state without the inhibitor, so they leave out any entropy that crowding takes. Estimated vibrations come from a rule of ours, which turns a gas's rigid motions into soft vibrations and is fitted to calculated ones, so their prefactors are only typical ones. On 919 calculated states, most of them outside that fit, it misses the free energy's thermal part by 12% on average (about 13-fold in a rate at 280 °C), and by far more with bulky ligands, so it's shifted to match a like calculated state where there is one. Every site is taken to cover 0.2 nm², to match the calculated one, to ignore its neighbours and to trap each molecule that strikes it while it's empty. Desorption follows from that by detailed balance. “At once” marks a constant over kT/h, about 10¹³ s⁻¹, where this theory fails and no spread is given. A reaction's rate is how fast an unreacted site is converted for good, if that were its only reaction. A product can fall back until its by-product leaves, or until a further step uses it up, which is assumed to take a second. Only the time that a site spends unreacted is counted, so a rate can exceed that step's. A reaction with no barrier, whose product lies below the bound molecule, is taken straight from the gas, with no wait as that molecule, so its rate is an upper limit. The rate includes the wait for a molecule, so it can't exceed the collisions, and methods that all reach that limit may still differ on the barrier. Tunnelling, other conformers and a weakly bound molecule's free gliding are left out, so the spread isn't the whole error. These are single steps on an ideal face, and not rates of growth."}, "known_errors": ["This method's transition states missed our check against measurements: r²SCAN+rVV10 put 18 of 19, mostly of small molecules on silicon and metals, lower against the gas than experiments do, and was off by 0.38 eV on average (76% of their mean size, or 3.7 decades in a rate at 250 °C), and rev-vdW-DF2 by 0.30 eV (59%). A second check judged r²SCAN+rVV10's mean errors by pass marks that we fixed beforehand. Its measurements are mostly of small molecules, and its desorptions mostly of weakly bound ones, near 200 K. The 55 free-energy barriers to desorption from metals were 22% off, mostly too high, which passes, but is no better than guessing one value for all (rev-vdW-DF2 was 30% off, mostly too low, and misses). Without Au and Ag r²SCAN+rVV10's error is 32%, which would miss. The 31 on bare oxides and graphite were 18% off, which passes (rev-vdW-DF2 was 29% off, and misses). The 20 prefactors of desorption were 1.5 decades off, mostly too high, which only just passes, but is no better than guessing one value for all. The 16 free-energy barriers to a first reaction on metals were 26% off, mostly too low, which misses (rev-vdW-DF2 was 26% off, mostly too low, and misses). The 14 free-energy barriers to a layer's decomposition on metals were 51% off, mostly too high, which misses, and is no better than guessing one value for all (rev-vdW-DF2 was 50% off, and misses). The worst was four times too high, in a perfect layer that left its fragments no free site, and 3 more layers gave no value. The 10 chances that a precursor reacts at a collision were 4.2 decades off, too high in 8, which misses, and is no better than guessing one value for all (rev-vdW-DF2 was 4.0 decades off, too high in 8, and misses). About half of those references are our estimates from the dose that saturates a face, whereas the calculation is for its best site. The 12 chances that H₂ or CH₄ reacts at a collision with a metal were 1.6 decades off, too high in 12, which passes (rev-vdW-DF2 was 1.0 decades off, too high in 10, and passes). The 43 full layers' densities were 27% off, which misses. On metals the outcome was right for 42 of 43 molecules that react on heating, and 18 of 27 that leave whole, which misses. Another 5 of its slowest cases hadn't ended. No rate was checked for a precursor of Mo, Ru or Hf, on a native oxide, or for any precursor on a layer.", "The layer is one packing in a small periodic cell, on an ideal slab, and a missing molecule repeats in every cell. A real layer has a range of gaps, and boundaries and dirt, and can spread aside to make room. A co-reactant can also change it, as by hydrolysing a silane's remaining ligands. So these numbers don't say whether a real film grows. No barrier in a layer has been checked against a measurement.", "Forty cases on layers were searched again, from another seed and with twice the effort. In r²SCAN+rVV10, 76 bound states moved by 0.06 eV on average (5% of the binding), and three were lower by 0.2 to 0.9 eV. 126 reactions' tops moved by 0.15 eV (13% of their mean distance from the gas's level): 12 were lower by 0.2 to 1.3 eV, and 14 higher by 0.2 to 1.0. So the fastest rate at 250 °C moved over a hundredfold on 17 of 75 faces. Both searches share their potentials and their rules for sites, and can miss the same path.", "Outside the rates, energies are electronic ones, extrapolated to no smearing, with no zero-point, thermal or entropy terms and no spin–orbit coupling. They hold for this slab and coverage, and the slab's size wasn't varied for this case.", "These are calculated steps on ideal slabs, and no forecast of whether or where a film grows, even where the methods agree. A rule that we built on such steps called 22 of 50 published cases of selective deposition rightly (44%), where always saying “no selectivity” gets 25."], "on_the_full_layer": {"the_layer_alone": {"room_above_the_roomiest_site_Å": 2.5, "work_function_eV": 2.42, "dipole_e_Å": 2.06}, "binding": {"doubts": ["Some of these results are doubtful; see the notes after them."], "value": {"quantity": "adsorption energy of the whole precursor, which is negative where it binds", "eV": {"r²SCAN+rVV10": -2.45, "optB88-vdW": -2.25, "rev-vdW-DF2": -1.98}, "agreement": "The slab's 3 methods with dispersion agree on the sign, and span 0.47 eV, or 19% of r²SCAN+rVV10's value."}, "held_by": "the charge that it has traded with the surface, with no bond or hydrogen bond, going by distances", "shortest_distances_Å": {"its F to an inhibitor's H": 2.25}, "height_of_its_Mo_above_the_undisturbed_layer's_highest_heavy_atom_Å": 2.0, "bader_charge_of_the_bound_molecule_e": -0.98, "notes_on_the_results": {"doubts": ["The bound precursor is partly or wholly an ion, with no bond to the face or the layer. Such ions repel, so this binding holds only for about one to a cell, and doesn't show that they would fill the sites. No hybrid checked that transfer of charge, which semilocal functionals tend to overstate."]}}, "reactions": [{"sort": "a reaction in which its Mo–F bond parts", "equation": "MoF₆ → its products* (Mo–F parted)", "outcome": "No barrier to the change of bonds was calculated, since in the learned potential this path's top lay over 0.4 eV under the gas, and the precursor didn't stay whole at its start.", "doubts": ["Some of these results are doubtful; see the notes after them."], "values": [{"quantity": "reaction energy with all the products on the surface, from the layer and the gas apart", "eV": {"r²SCAN+rVV10": -4.24, "optB88-vdW": -3.21, "rev-vdW-DF2": -3.0}, "agreement": "The slab's 3 methods with dispersion agree on the sign, and span 1.24 eV, or 29% of r²SCAN+rVV10's value."}], "states": [{"state": "the products on the surface", "energy_eV": -4.24, "lengths_Å": {"Mo161–F164": 3.47, "F164–Mo83": 2.14, "Mo161–Mo75": 2.72, "Mo161–F162": 1.96}, "height_of_its_Mo_above_the_undisturbed_layer's_highest_heavy_atom_Å": -2.1, "bonded_neighbours_Å": {"Mo75": "F166 2.19, 11 Mo at 2.67 to 3.22", "Mo83": "F164 2.14, O91 2.23, O115 2.28, 10 Mo at 2.70 to 3.28", "Mo161": "F162 1.96, F167 2.03, F166 2.03, F165 2.04, F163 2.15, Mo70 2.56, Mo75 2.72, Mo67 2.79, Mo80 3.09", "F164": "Mo84 2.09, Mo83 2.14"}, "bader_charges_e": {"Mo75": 0.28, "Mo83": 0.6, "Mo161": 1.65, "F164": -0.72}, "moments_muB": {"cell": 0.95, "Mo75": -0.07, "Mo83": 0.0, "Mo161": 0.97, "F164": 0.0}, "work_function_eV": 3.19, "dipole_e_Å": 1.4}], "positions_Å": {"the products on the surface": "Mo67 6.07 6.45 12.55; Mo69 3.84 8.60 12.65; Mo70 3.38 5.95 12.53; Mo75 5.76 3.78 12.65; Mo80 3.14 3.30 12.80; Mo83 8.86 6.92 12.76; Mo84 8.39 4.20 12.61; Mo161 4.65 5.26 14.64; F162 4.52 5.61 16.57; F163 3.49 7.06 14.42; F164 8.08 5.53 14.19; F165 6.05 6.75 14.68; F166 5.91 3.68 14.83; F167 3.20 3.88 14.91"}, "notes_on_the_results": {"doubts": ["The search moved inhibitors by up to 2.7 Å across the face, and the energies include that. No barrier to those moves was calculated, so the layer may block more than this shows."]}}], "not_searched": ["No further reaction was searched, since in the learned potential the precursor reacts freely with the face itself."], "rates": {"celsius": [250, 400, 550], "gas_pressure_Pa": 10, "log10_collisions_with_a_site_per_second": [4.2, 4.1, 4.1], "the_whole_molecule": {"vibrations": "estimated", "entropy_of_adsorption_J_per_mol_K_at_400_C_and_1_bar": -142, "desorption": {"log10_prefactor_per_second_at_400_C": 15.3, "arrhenius_activation_energy_eV_at_400_C": {"r²SCAN+rVV10": 2.3, "rev-vdW-DF2": 1.83, "optB88-vdW": 2.1}, "log10_rate_constant_per_second": {"r²SCAN+rVV10": [-6.9, -1.9, 1.2], "rev-vdW-DF2": [-2.4, 1.6, 4.1], "optB88-vdW": [-4.9, -0.4, 2.4], "spread": [4.5, 3.5, 2.9]}}, "log10_share_of_sites_taken_if_it_did_not_react": {"r²SCAN+rVV10": [0.0, 0.0, 0.0], "rev-vdW-DF2": [0.0, 0.0, -0.3], "optB88-vdW": [0.0, 0.0, 0.0], "spread": [0.0, 0.0, 0.3]}}, "reactions": [{"equation": "MoF₆ → its products* (Mo–F parted)", "note": "No barrier was found on the path to its product, so its rate is an upper limit.", "vibrations": "from the clean face and estimated", "log10_chance_that_a_colliding_molecule_reacts_before_it_leaves": {"r²SCAN+rVV10": [0.0, 0.0, 0.0], "rev-vdW-DF2": [0.0, 0.0, 0.0], "optB88-vdW": [0.0, 0.0, 0.0], "spread": [0.0, 0.0, 0.0]}, "log10_rate_per_site_per_second": {"r²SCAN+rVV10": [4.2, 4.1, 4.1], "rev-vdW-DF2": [4.2, 4.1, 4.1], "optB88-vdW": [4.2, 4.1, 4.1], "spread": [0.0, 0.0, 0.0]}}]}}, "on_the_layer_with_one_molecule_missing": {"the_layer_alone": {"room_above_the_roomiest_site_Å": 2.9, "work_function_eV": 2.46, "dipole_e_Å": 2.04}, "binding": {"doubts": ["Some of these results are doubtful; see the notes after them."], "value": {"quantity": "adsorption energy of the whole precursor, which is negative where it binds", "eV": {"r²SCAN+rVV10": -4.14, "optB88-vdW": -3.42, "rev-vdW-DF2": -2.99}, "agreement": "The slab's 3 methods with dispersion agree on the sign, and span 1.15 eV, or 28% of r²SCAN+rVV10's value."}, "held_by": "bonding of its F to the face's Mo", "shortest_distances_Å": {"its F to the face's Mo": 2.13}, "height_of_its_Mo_above_the_undisturbed_layer's_highest_heavy_atom_Å": -0.4, "bader_charge_of_the_bound_molecule_e": -1.94, "notes_on_the_results": {"doubts": ["The search met a form of the layer that lies 0.16 eV below the one that it was given, and its energies count from that.", "The search moved inhibitors by up to 1.7 Å across the face, and the energies include that. No barrier to those moves was calculated, so the layer may block more than this shows."]}}, "reactions": [{"sort": "a reaction in which its Mo–F bond parts", "equation": "MoF₆ → MoF₄* + F* + F*", "outcome": "DFT converged a saddle, which in the learned potential leads from the whole precursor to the products.", "doubts": ["Some of these results are doubtful; see the notes after them."], "values": [{"quantity": "energy of the saddle, from the layer and the gas apart", "eV": {"r²SCAN+rVV10": -3.33, "optB88-vdW": -2.54, "rev-vdW-DF2": -2.32}, "agreement": "The slab's 3 methods with dispersion agree on the sign, and span 1.01 eV, or 30% of r²SCAN+rVV10's value."}, {"quantity": "barrier, from the bound precursor to the saddle", "eV": {"r²SCAN+rVV10": 0.81, "optB88-vdW": 0.89, "rev-vdW-DF2": 0.68}, "agreement": "The slab's 3 methods with dispersion span 0.21 eV, or 26% of r²SCAN+rVV10's value."}, {"quantity": "reaction energy with all the products on the surface, from the layer and the gas apart", "eV": {"r²SCAN+rVV10": -4.37, "optB88-vdW": -3.49, "rev-vdW-DF2": -3.23}, "agreement": "The slab's 3 methods with dispersion agree on the sign, and span 1.14 eV, or 26% of r²SCAN+rVV10's value."}], "states": [{"state": "the reaction's top", "energy_eV": -3.33, "lengths_Å": {"Mo153–F156": 2.17, "F156–Mo75": 2.63, "Mo153–Mo88": 2.69, "Mo153–F154": 2.05}, "height_of_its_Mo_above_the_undisturbed_layer's_highest_heavy_atom_Å": -1.7, "bonded_neighbours_Å": {"Mo75": "10 Mo at 2.57 to 3.13", "Mo88": "F159 2.14, 11 Mo at 2.65 to 3.35", "Mo153": "F157 1.89, F158 1.99, F159 2.03, F154 2.05, F155 2.12, F156 2.17, Mo71 2.55, Mo88 2.69, Mo84 3.02", "F156": "Mo84 2.14, Mo153 2.17"}, "bader_charges_e": {"Mo75": 0.09, "Mo88": 0.25, "Mo153": 1.92, "F156": -0.72}, "work_function_eV": 3.28, "dipole_e_Å": 1.32}, {"state": "the products on the surface", "energy_eV": -4.37, "lengths_Å": {"Mo153–F156": 5.1, "F156–Mo75": 2.44, "Mo153–Mo88": 2.87, "Mo153–F154": 3.19}, "height_of_its_Mo_above_the_undisturbed_layer's_highest_heavy_atom_Å": -1.7, "bonded_neighbours_Å": {"Mo75": "F154 2.11, F156 2.44, 10 Mo at 2.61 to 3.14", "Mo88": "F159 2.13, 11 Mo at 2.62 to 3.24", "Mo153": "F158 1.92, F157 1.92, F159 2.02, F155 2.11, Mo71 2.51, Mo88 2.87, Mo84 2.99", "F156": "Mo67 2.13, Mo70 2.24, Mo75 2.44"}, "bader_charges_e": {"Mo75": 0.41, "Mo88": 0.25, "Mo153": 1.51, "F156": -0.75}, "moments_muB": {"cell": 1.0, "Mo75": -0.01, "Mo88": -0.04, "Mo153": 0.94, "F156": 0.0}, "work_function_eV": 3.17, "dipole_e_Å": 1.42}], "notes_on_the_results": {"doubts": ["The search met a form of the layer that lies 0.16 eV below the one that it was given, and its energies count from that.", "The search moved inhibitors by up to 1.6 Å across the face, and the energies include that. No barrier to those moves was calculated, so the layer may block more than this shows."]}}, {"sort": "the reaction of a pose as DFT relaxed it", "equation": "MoF₆ → its products* (Mo–F parted)", "outcome": "A pose that the learned potential had reached from the gas, with springs keeping the precursor whole, reacted as DFT relaxed it. No barrier before that pose was searched for.", "values": [{"quantity": "reaction energy with all the products on the surface, from the layer and the gas apart", "eV": {"r²SCAN+rVV10": -4.23, "optB88-vdW": -3.49, "rev-vdW-DF2": -3.23}, "agreement": "The slab's 3 methods with dispersion agree on the sign, and span 1.00 eV, or 24% of r²SCAN+rVV10's value."}], "states": [{"state": "the products on the surface", "energy_eV": -4.23, "height_of_its_Mo_above_the_undisturbed_layer's_highest_heavy_atom_Å": -1.7, "bonded_neighbours_Å": {"Mo153": "F158 1.90, F157 1.91, F159 2.00, F155 2.10, F154 2.25, Mo71 2.46, Mo88 2.80, Mo84 3.05"}, "bader_charges_e": {"Mo153": 1.71}, "work_function_eV": 3.12, "dipole_e_Å": 1.46}], "positions_Å": {"the products on the surface": "Mo71 8.03 1.69 12.69; Mo75 5.68 3.78 12.64; Mo76 5.41 1.08 12.79; Mo79 10.98 4.77 12.71; Mo84 8.31 4.38 12.61; Mo88 10.66 2.07 12.63; Mo153 8.98 2.41 14.84; F154 6.89 1.64 14.53; F155 9.90 4.28 14.57; F156 5.54 4.03 14.56; F157 8.96 0.90 16.01; F158 7.91 3.54 15.92; F159 10.92 1.94 14.76"}, "notes_on_the_results": {"doubts": ["The search met a form of the layer that lies 0.16 eV below the one that it was given, and its energies count from that."]}}], "not_searched": ["No further reaction was searched, since in the learned potential the precursor reacts freely with the face itself."], "note_on_the_rates": "The bound precursor hardly leaves at these temperatures, so its metal is taken up however slowly it then reacts.", "rates": {"celsius": [250, 400, 550], "gas_pressure_Pa": 10, "log10_collisions_with_a_site_per_second": [4.2, 4.1, 4.1], "the_whole_molecule": {"vibrations": "estimated", "entropy_of_adsorption_J_per_mol_K_at_400_C_and_1_bar": -159, "desorption": {"log10_prefactor_per_second_at_400_C": 16.2, "arrhenius_activation_energy_eV_at_400_C": {"r²SCAN+rVV10": 4.03, "rev-vdW-DF2": 2.88, "optB88-vdW": 3.32}, "log10_rate_constant_per_second": {"r²SCAN+rVV10": [-22.7, -14.0, -8.5], "rev-vdW-DF2": [-11.6, -5.4, -1.4], "optB88-vdW": [-15.8, -8.6, -4.1], "spread": [11.1, 8.6, 7.1]}}, "log10_share_of_sites_taken_if_it_did_not_react": {"r²SCAN+rVV10": [0.0, 0.0, 0.0], "rev-vdW-DF2": [0.0, 0.0, 0.0], "optB88-vdW": [0.0, 0.0, 0.0], "spread": [0.0, 0.0, 0.0]}}, "reactions": [{"equation": "MoF₆ → MoF₄* + F* + F*", "note": "By r²SCAN+rVV10 at 250 °C its product mostly falls back, so its rate rests on the assumed further step, and would be higher if that is quicker, as when its parts move apart on the metal or one of them desorbs.", "vibrations": "from the clean face and estimated", "over_its_transition_state_from_the_bound_molecule": {"log10_prefactor_per_second_at_400_C": 13.2, "log10_rate_constant_per_second": {"r²SCAN+rVV10": [4.9, 6.7, 7.9], "rev-vdW-DF2": [6.2, 7.7, 8.7], "optB88-vdW": [4.1, 6.2, 7.5], "spread": [2.1, 1.5, 1.2]}}, "log10_rate_per_site_per_second_if_it_were_the_only_reaction": {"r²SCAN+rVV10": [2.2, 1.7, 1.4], "rev-vdW-DF2": [2.3, 1.8, 1.4], "optB88-vdW": [0.6, 0.5, 0.4], "spread": [1.7, 1.3, 1.0]}}, {"equation": "MoF₆ → its products* (Mo–F parted)", "note": "No barrier was found on the path to its product, so its rate is an upper limit.", "vibrations": "estimated", "log10_chance_that_a_colliding_molecule_reacts_before_it_leaves": {"r²SCAN+rVV10": [0.0, 0.0, 0.0], "rev-vdW-DF2": [0.0, 0.0, 0.0], "optB88-vdW": [0.0, 0.0, 0.0], "spread": [0.0, 0.0, 0.0]}, "log10_rate_per_site_per_second_if_it_were_the_only_reaction": {"r²SCAN+rVV10": [4.2, 4.1, 4.1], "rev-vdW-DF2": [4.2, 4.1, 4.1], "optB88-vdW": [4.2, 4.1, 4.1], "spread": [0.0, 0.0, 0.0]}}]}}, "run_times": ["annealing of the layer with the learned potential PET-MAD and D3(BJ), 2 runs (152 to 160 atoms): 1,261 to 1,695 s each on 16 vCPUs (AMD EPYC).", "search for the precursor's poses on the layer with the learned potential PET-MAD and D3(BJ), 2 runs (159 to 167 atoms): 1,020 to 1,384 s each on 16 vCPUs (AMD EPYC).", "search for the precursor's reaction in the layer with the learned potential PET-MAD and D3(BJ), 2 runs (159 to 167 atoms): 3,894 to 5,610 s each on 16 vCPUs (AMD EPYC).", "r²SCAN+rVV10 relaxation of a molecule in the DFT code, with the learned potential PET-MAD choosing the steps (7 atoms): 32 s on 8 vCPUs (AMD EPYC).", "r²SCAN+rVV10 single point of a molecule in the DFT code, with a search for lower electronic states (7 atoms): 32 s on 8 vCPUs (AMD EPYC).", "r²SCAN+rVV10 relaxation, with the learned potential PET-MAD choosing the steps, 14 runs (152 to 167 atoms): 223 to 2,897 s each on 16 vCPUs (AMD EPYC, Intel Xeon).", "anneals by molecular dynamics, and relaxations with a learned potential, and not DFT, 3 runs (159 to 167 atoms): 63 to 198 s each on one shared H100.", "r²SCAN+rVV10 single point, with a search for lower electronic states, 6 runs (152 to 167 atoms): 1,124 to 7,901 s each on 16 vCPUs (AMD EPYC, Intel Xeon).", "a run of the DFT code that needed more memory, 2 runs (159 to 167 atoms): 840 to 1,122 s each on 16 vCPUs (AMD EPYC, Intel Xeon).", "r²SCAN+rVV10 single point, with a search for lower electronic states, 6 runs (159 to 167 atoms): 412 to 2,131 s each on 32 vCPUs (AMD EPYC, Intel Xeon).", "r²SCAN+rVV10 relaxation, with the learned potential PET-MAD choosing the steps, 4 runs (159 to 167 atoms): 801 to 3,824 s each on 32 vCPUs (AMD EPYC, Intel Xeon).", "rev-vdW-DF2 single point, with a search for lower electronic states, 4 runs (152 to 160 atoms): 621 to 3,355 s each on 16 vCPUs (AMD EPYC, Intel Xeon).", "optB88-vdW single point, with a search for lower electronic states, 4 runs (152 to 160 atoms): 1,048 to 3,603 s each on 16 vCPUs (AMD EPYC, Intel Xeon).", "rev-vdW-DF2 single point of a molecule in the DFT code, with a search for lower electronic states (7 atoms): 16 s on 8 vCPUs (AMD EPYC).", "optB88-vdW single point of a molecule in the DFT code, with a search for lower electronic states (7 atoms): 19 s on 8 vCPUs (AMD EPYC).", "rev-vdW-DF2 single point, with a search for lower electronic states, 4 runs (159 to 167 atoms): 277 to 424 s each on 32 vCPUs (AMD EPYC).", "optB88-vdW single point, with a search for lower electronic states, 4 runs (159 to 167 atoms): 240 to 969 s each on 32 vCPUs (AMD EPYC, Intel Xeon).", "r²SCAN+rVV10 search for a saddle in the DFT code, with the learned potential PET-MAD choosing the steps, 2 runs (159 atoms): 1,172 to 2,090 s each on 16 vCPUs (AMD EPYC)."]}